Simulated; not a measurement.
{"formula": "La4RuIr", "space_group": "Cmmm", "property": "Bader charges", "method": {"name": "r²SCAN, with Bader's analysis of the density", "program": "our DFT code", "known_error": "In our tests on over 100 crystals, our DFT code's and VASP's mean charges of an element differed by 0.01 e in the median, and by about 0.3 e at most, in perchlorates, where our DFT code's match a calculation with all the electrons."}, "notes": ["Sites are numbered by element in the order of the structure's list, and are given only where an element's atoms differ by 0.05 e or more.", "A Bader charge is not an oxidation state: in a salt it's usually smaller, and in an alloy it also counts how the atoms share the space.", "Our own script averages the atoms' charges, and gives any maximum of the density on a bond between two like atoms of a non-metal or metalloid to those atoms.", "Electrons between the atoms, as in an electride, count as an atom's unless the density has a maximum there.", "The values leave out spin–orbit coupling."], "values": {"mean_charges_e": {"La": 1.07, "Ru": -2.07, "Ir": -2.22}, "charges_of_unlike_sites_e": {"La1": 1.1, "La2": 1.04}, "mean_basin_volumes_Å3": {"La": 30.5, "Ru": 36.6, "Ir": 38.7}}, "structure": {"cell": {"a": 9.534, "b": 9.586, "c": 4.319}, "sites": [["La", "4g", 0.3005, 0, 0], ["La", "4j", 0, 0.1948, 0.5], ["Ru", "2a", 0, 0, 0], ["Ir", "2c", 0.5, 0, 0.5]], "relaxed_in": "r²SCAN", "starting_structure": "a calculated one from the Alexandria database"}, "ground_state": {"method": "r²SCAN", "program": "our DFT code", "energy_above_hull_meV_per_atom": 18, "magnetic_order": "none"}, "run_times": {"this_property": ["Our DFT code, r²SCAN single point with Bader charges (6 atoms, 448 k-points): 24 s on 4 vCPUs (AMD EPYC)."]}}